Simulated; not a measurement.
{"formula": "Ba5Pt2O9", "space_group": "P321", "property": "point defect", "of": {"defect": "interstitial Ba"}, "method": {"name": "r²SCAN supercell at one k-point, searched from several starting structures in PBEsol, relaxed in VASP, given its energies by single points in our DFT code, corrected for its size, and set against HSE06's band edges", "program": "VASP 6.6.1 for the supercells' structures, with our DFT code for their energies, our DFT code for the band edges and the permittivity, and pydefect 0.10.1 for the correction", "known_error": "This sort of defect wasn't checked systematically, but donors' levels deeper than 0.1 eV were 0.4 eV from measured ones on average, and anion vacancies' 0.6 eV; formation energies were 0.5 eV off for Schottky and Frenkel pairs, nearly all in halides, and a like calculation of neutral oxygen vacancies was 0.8 eV off. All those tests but the oxygen vacancies' had VASP's energies for the supercells, and not our DFT code's. The cells weren't relaxed again in our DFT code, which would usually change the energies only slightly."}, "notes": ["Charges from +2 to 0 were calculated, in a supercell of 96 atoms whose images lie 10.2 Å apart. There, at one mean-value k-point, away from Γ, VASP relaxed eight defect structures with PBEsol, and then, with r²SCAN, the best at each charge that the defect held. A relaxation stops, often at its first step in the second functional, once it is predicted to gain under 4 meV more in the first or 8 meV in the second, and that gain is counted. One that runs out of steps may have up to 50 meV left. The size correction (after Kumagai and Oba) uses a static permittivity of 16.1 to 19.2 by axis.", "O₂ is taken as no richer than at 1000 K and 1 bar, and all else is at 0 K.", "Only its likeliest places were calculated, so a lower one may have been missed. Only the nearest neighbours are listed, so longer bonds may be left out. In such a compound of Pt, HSE06's gap may be too wide as well as too narrow, and the levels' depths err with it. The edges' error also passes into the formation energies of charged states, and of those with a shallow or localised carrier.", "The remaining notes are on the crystal's structure and ground state.", "In our tests on compounds of Rh, Ir, Pd, Pt or Au with oxygen or a halogen, the gap in r²SCAN was typically 30 to 50% narrower than HSE06's, which may itself be too wide.", "With spin–orbit coupling a gap in r²SCAN is usually too narrow, so it needn't be nearer the real one than the gap without."], "caution": "Some of these results are doubtful; see the notes after them.", "values": {"host_band_gap_eV": 3.67, "stable_charges": [2, 0], "further_charges_may_be_stable": true, "transition_levels": [{"charges": "+2/0", "above_valence_band_eV": 1.89, "below_conduction_band_eV": 1.78}], "formation_energy_with_fermi_level_at_valence_band_top_eV": {"+2": 1.6, "+1": 3.66, "0": 5.38}, "formation_energy_with_fermi_level_in_mid_gap_eV": 5.27, "growth_for_these_energies": {"favours_the_defect": "most", "chemical_potentials_from_elements_at_0_K_eV": {"Ba": -4.22}, "in_equilibrium_with": ["solid Ba₄PtO₆ from the Materials Project", "solid Ba₂PtO₃ (structure by analogy)"]}, "opposite_growth": {"chemical_potentials_from_elements_at_0_K_eV": {"Ba": -4.73}, "in_equilibrium_with": ["O₂ gas at 1000 K and 1 bar", "solid Ba₄Pt₃O₉ from the Materials Project"], "adds_to_formation_energy_eV": 0.51}}, "structure": {"cell": {"a": 10.188, "c": 8.926}, "sites": [["Ba", "1a", 0, 0, 0], ["Ba", "2d", "1/3", "2/3", 0.2466], ["Ba", "3e", 0.6339, 0, 0], ["Ba", "3f", 0.6697, 0, 0.5], ["Ba", "6g", 0.0313, 0.3347, 0.7361], ["Pt", "2c", 0, 0, 0.3458], ["Pt", "2d", "1/3", "2/3", 0.5912], ["Pt", "2d", "1/3", "2/3", 0.9001], ["O", "3f", 0.1484, 0, 0.5], ["O", "6g", 0.0069, 0.8329, 0.2215], ["O", "6g", 0.1718, 0.6497, 0.7458], ["O", "6g", 0.1754, 0.4897, 0.0251], ["O", "6g", 0.1764, 0.4938, 0.4664]], "relaxed_in": "r²SCAN", "starting_structure": "a calculated one from the Materials Project"}, "ground_state": {"method": "r²SCAN", "program": "our DFT code", "energy_above_hull_meV_per_atom": 0, "magnetic_order": "none"}, "notes_on_the_results": {"notes": ["Aligned by the mean electrostatic potential, HSE06's valence-band top lies 0.85 eV below r²SCAN's, and its conduction-band bottom 0.47 eV above r²SCAN's, whose gap is 2.35 eV with the supercell's settings. These values leave out spin–orbit coupling, which narrows the ground state's gap by 0.12 eV. Unless it is said below, a deep level stays put while those edges move, so its depth changes by that edge's shift.", "The formation energies and levels are from single points in our DFT code with r²SCAN, at the same k-point, on the structures that VASP relaxed: the perfect cell's and the defect's at charges of +2, +1 and 0. The elements' energies are our DFT code's too, as the chemical potentials are. The structures, the spins, the orbitals that decide which states count and the relaxation that follows a capture are VASP's. So are r²SCAN's own gap and band edges above.", "The level (+2/0) takes more than one electron at once (negative U), and there the charge +1 lies 0.17 eV higher.", "At a charge of +2, it has 6 O at 2.49 to 3.01 Å, and one Ba atom has moved 1.8 Å away from it. At a charge of 0, it has 6 O at 2.55 to 2.68 Å and 1 Ba at 3.08 Å, and one O atom has moved 1.4 Å away from it.", "From its element at 0 K, whatever else that would form, it costs 4.22 eV less.", "At a charge of +1 the defect can capture an electron from the conduction-band bottom, which frees 1.95 eV. Its luminescence isn't settled, since with the atoms held the charge of 0 didn't stay on the defect, so these numbers are only for information. The atoms then rearrange, by 25.3 amu^½ Å in mass-weighted distance, and give 1.16 eV to phonons, so the emission peaks at 0.79 eV. Of that relaxation, 0.17 eV is the correction for the cell's size, mostly for the ions' polarisation beyond it. The motion and its forces are only those within the cell. An atom moves by 1.5 Å or more, so that distance is too long if a like site lies nearer. By the forces that set off that motion, the phonons' mean energy is 33 meV, and so the Huang–Rhys factor is 35. That makes the band 0.46 eV wide at half its height in the cold, and 0.61 eV at 300 K. The two states' parabolas cross 0.14 eV up, which is the classical barrier to capture without light. Any error in HSE06's gap passes into these energies. This capture is at the level (+1/0), 1.72 eV above the valence-band top and 1.95 eV below the conduction-band bottom. That isn't among the levels above, since the state at a charge of +1 misses being stable by 0.17 eV where it comes nearest. In that state, with one unpaired electron and 80% of the atoms' spin on one Pt and one O, it has 6 O at 2.49 to 2.81 Å, and one Ba atom has moved 1.7 Å away from it.", "No run was made at a negative charge, since the search stops where PBEsol shows no level of the defect's own for more electrons, so such a state isn't ruled out.", "The remaining notes are on the crystal's structure and ground state.", "The ground state's band edges weren't searched for again with spin–orbit coupling, so its gap with that may be too wide."]}, "run_times": {"this_property": ["Our DFT code, r²SCAN single point, 5 runs: from 55 s (48 atoms, 18 k-points) to 3.8 min (96 atoms, 1 k-point) on 4 vCPUs, summing to 8.9 min.", "Our DFT code, HSE06 single point with band energies (48 atoms, 18 k-points, bands at 1 k-point): 6.2 min on 32 vCPUs (AMD EPYC).", "Our DFT code, r²SCAN single point with band energies (48 atoms, 36 k-points, bands at 4 k-points): 20 s on 16 vCPUs (AMD EPYC).", "Our DFT code, r²SCAN DFPT Γ-point phonons, permittivity and Born charges with their ground state (48 atoms, 3×3×3 k-mesh, further k-points of its own for the field's response): 7.3 min on 16 vCPUs (AMD EPYC).", "pydefect, finite-size charge corrections, 11 runs: 2 to 5 s each on 4 vCPUs (AMD EPYC), summing to 32 s.", "Its runs, timed or not, include those on the perfect crystal, and any on an element, but not those behind its hull of competing phases."]}}